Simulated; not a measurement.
{"formula": "C9H14N2O6", "space_group": "P2_1", "property": "effective masses", "method": {"name": "r²SCAN+rVV10 without spin–orbit coupling or phonons, as the bare bands' conductivity masses, averaged over each edge's carriers at 300 K", "program": "The DFT code and BoltzTraP2 26.3.1", "known_error": "We have no test on crystals of molecules or on bands as narrow as its electrons', whose masses depend strongly on the functional, and whose real carriers often hop as small polarons."}, "notes": ["A carrier's mass is the harmonic mean over directions.", "The distance to the next band is the least at one k-point, among the states within 0.1 eV of the edge.", "Values are capped at 50 mₑ. A heavier mass is only rough, and the interpolation's noise can make it far too light.", "Coordinates of k are in the reciprocal axes of the conventional cell.", "The remaining notes are on the crystal's structure and ground state.", "In a crystal of molecules, the gap in r²SCAN+rVV10 was typically 35 to 45% narrower than by G₀W₀ in our tests."], "caution": "Some of these results are doubtful; see the notes after them.", "structure": {"cell": {"a": 7.57, "b": 6.807, "c": 10.41, "beta": 103.92}, "sites": [["C", "2a", 0.013, 0, 0.0386], ["C", "2a", 0.0112, 0.9502, 0.5845], ["C", "2a", 0.0227, 0.4807, 0.5482], ["C", "2a", 0.218, 0.0397, 0.0833], ["C", "2a", 0.2766, 0.9587, 0.5295], ["C", "2a", 0.2947, 0.8912, 0.7654], ["C", "2a", 0.3183, 0.8427, 0.115], ["C", "2a", 0.4743, 0.9543, 0.5409], ["C", "2a", 0.4781, 0.3813, 0.8465], ["H", "2a", 0.0779, 0.4344, 0.3497], ["H", "2a", 0.1482, 0.4891, 0.6233], ["H", "2a", 0.1636, 1.0088, 0.3281], ["H", "2a", 0.177, 0.6462, 0.1784], ["H", "2a", 0.1961, 0.8917, 0.8259], ["H", "2a", 0.2032, 0.2832, 0.1701], ["H", "2a", 0.2613, 0.1097, 0.0013], ["H", "2a", 0.2891, 0.7539, 0.0248], ["H", "2a", 0.2747, 0.4639, 0.9172], ["H", "2a", 0.3996, 0.0008, 0.8004], ["H", "2a", 0.3584, 0.7471, 0.7688], ["H", "2a", 0.4664, 0.3242, 0.4035], ["H", "2a", 0.4615, 0.5824, 0.4031], ["H", "2a", 0.5023, 0.95, 0.443], ["O", "2a", 0.048, 0.4612, 0.0829], ["O", "2a", 0.0773, 0.5056, 0.875], ["O", "2a", 0.2643, 0.1579, 0.1984], ["O", "2a", 0.267, 0.7448, 0.2194], ["O", "2a", 0.3863, 0.3591, 0.7341], ["O", "2a", 0.415, 0.4409, 0.9471], ["N", "2a", 0.1433, 0.986, 0.4208], ["N", "2a", 0.1973, 0.9361, 0.6306]], "relaxed_in": "r²SCAN+rVV10", "starting_structure": "a measured one from the Crystallography Open Database"}, "values": {"electron_mass_mₑ": 8.4, "electron_masses_by_direction_mₑ": {"along a": 3.1, "along b": 44, "normal to the ab plane": "over 50"}, "electron_density_of_states_mass_mₑ": 13, "effective_density_of_conduction_states_at_300_K_per_cm3": 1.2e+21, "conduction_bottom_at": "near k = (0, 0.42, 0.5)", "distance_to_the_next_conduction_band_eV": 0.0, "hole_mass_mₑ": 2.9, "hole_masses_by_direction_mₑ": {"at 7° from the normal to the bc plane": 1.8, "along b": 2.4, "at 7° from c": 18}, "hole_density_of_states_mass_mₑ": 3.0, "effective_density_of_valence_states_at_300_K_per_cm3": 1.3e+20, "valence_top_at": "zone-boundary point k = (0.5, 0, 0)", "distance_to_the_next_valence_band_eV": 0.04}, "ground_state": {"method": "r²SCAN+rVV10", "program": "dft", "energy_above_hull_meV_per_atom": 175, "magnetic_order": "none"}, "notes_on_the_results": {"notes": ["Electrons, whose edge lies at a point near k = (0, 0.42, 0.5): 3.09 mₑ along a, 43.8 along b and 100 normal to the ab plane, with a harmonic mean of 8.42. Their density-of-states mass, with all bands and valleys, is 12.8 mₑ. At the edge's own wavevector, the next band lies 0.01 eV higher. Among the states within 0.1 eV of the edge, that vertical distance falls to zero.", "HSE06 puts the conduction bottom at zone-boundary point k = (0.5, 0, 0), so the electrons' masses may differ from these."]}, "run_times": {"this_property": ["r²SCAN+rVV10 single point with band energies, 6 runs (62 atoms, 18 k-points): from 11 s (bands at 1 k-point) to 92 s (bands at 320 k-points) on 16 vCPUs, summing to 5.6 min.", "BoltzTraP2, band interpolation and Boltzmann transport (62 atoms, 8 bands, 489 irreducible k-points): 4 s on 4 vCPUs (Intel Xeon).", "Together these used 90 vCPU-minutes."]}}